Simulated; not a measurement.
{"formula": "SrCeInCl6", "space_group": "P-31c", "property": "electric field gradients and quadrupole couplings", "method": {"name": "r²SCAN+U (U = 1 eV on Ce)", "program": "dft", "known_error": "In our tests on 74 crystals, none a known magnet or with a U, 83 quadrupole couplings lay typically 10% from the measured ones, but small ones can be far off, and in four salts with nearly degenerate d orbitals Fe's Mössbauer splittings were mostly 1.6 to 3 times too large."}, "notes": ["The gradients are for atoms at rest. Vzz is the tensor's principal value of largest size. A coupling is the size of eQVzz/h, for the isotope's tabulated quadrupole moment Q (Stone, IAEA, INDC(NDS)-0833, 2021).", "Spin–orbit coupling is left out, which can move the gradients at and beside Ce and In. In our tests it moved some heavy elements' by next to nothing, and Bi's in Bi₂Se₃ by over half.", "The gradients are those of the magnetic state, whose order, uneven filling of the orbitals or slight distortion can give a site a gradient or an asymmetry that the structure's symmetry forbids. Where it makes a site's atoms differ, the largest is given. An NQR line leaves out the hyperfine field of that order, which would split it.", "The remaining notes are on the crystal's structure and ground state.", "In our tests on UO₂, CeO₂ and CeF₃, the gap in r²SCAN+U was about 1 to 3 eV too narrow (against the measured gaps in Chen and Kaltsoyannis, J. Phys. Chem. C 126, 11426, 2022; Lukens et al., Chemical Science, 2023; and Itoh et al., Journal of Luminescence, 2009).", "r²SCAN+U can choose the wrong magnetic order, or give one to a crystal that really has none."], "caution": "The crystal's structure or ground state is in some doubt; see the notes after the results.", "structure": {"cell": {"a": 7.497, "c": 12.889}, "sites": [["Sr", "2c", "1/3", "2/3", 0.25], ["Ce", "2d", "2/3", "1/3", 0.25], ["In", "2b", 0, 0, 0], ["Cl", "12i", 0.0125, 0.3703, 0.6316]], "relaxed_in": "r²SCAN+U (U = 1 eV on Ce)", "starting_structure": "a calculated one from the Alexandria database"}, "values": {"sites": {"Sr": {"Vzz_1e21_V_per_m2": 2.21, "asymmetry": 0.0, "isotope": "87Sr", "quadrupole_coupling_size_MHz": 16.3, "highest_NQR_line_MHz": 2.72}, "Ce": {"Vzz_1e21_V_per_m2": null}, "In": {"Vzz_1e21_V_per_m2": 0.76, "asymmetry": 0.0, "isotope": "115In", "quadrupole_coupling_size_MHz": 14.1, "highest_NQR_line_MHz": 2.35}, "Cl": {"Vzz_1e21_V_per_m2": -3.3, "asymmetry": 0.55, "Vzz_axis": "at 82° to its shortest bond (to Ce)", "isotope": "35Cl", "quadrupole_coupling_size_MHz": 6.52, "highest_NQR_line_MHz": 3.42}}}, "ground_state": {"method": "r²SCAN+U", "program": "dft", "energy_above_hull_meV_per_atom": 61, "magnetic_order": "ferromagnetic", "kind_of_order_is_decided_in_this_method": false}, "notes_on_the_results": {"notes": ["In 10²¹ V/m², Vzz comes out as +3.27 (asymmetry 0.00) at Ce. That isn't given as a value, since the f shell may be partly filled, and this calculation can't be relied on for which of its orbitals are filled.", "By Löwdin's projections, Cl's p orbital along the axis of Vzz holds 1.88 electrons, and the two across it 1.80 each on average. These counts move charge from anions to cations, so they compare only between sites with like neighbours, and to about 0.03 electron. In our tests an imbalance of under 0.2 electron followed the gradient poorly.", "The remaining notes are on the crystal's structure and ground state.", "The magnetic order is undecided, since the lowest states are too close to rank with confidence. The spins lie 7.5 Å or more apart and hardly couple, so they would be paramagnetic at all but the lowest temperatures.", "The electrons with a U may settle in several states, and this is the lowest that a search found in this cell."]}, "run_times": {"this_property": ["r²SCAN+U single point with electric field gradients (18 atoms, 75 k-points, spin-polarised): 29 s on 16 vCPUs (Intel Xeon).", "r²SCAN+U single point (18 atoms, 75 k-points, spin-polarised): 48 s on 16 vCPUs (Intel Xeon).", "Together these used 21 vCPU-minutes."]}}